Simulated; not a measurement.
{"formula": "Sr2Mg2Pd", "space_group": "C2/c", "property": "optical response and colour of a metal", "method": {"name": "r²SCAN", "program": "dft", "known_error": "In our tests on 21 metals, its reflectance near 633 nm missed the measured one by 4 percentage points in the median, but by 19 to 28 in copper, TiN and AuAl₂, and in an earlier test by 38 in VN."}, "notes": ["The spectrum is that of independent particles, without local fields or spin–orbit coupling. The free electrons' damping isn't calculated, but taken as 0.1 eV. The transitions between bands are smeared by 0.1 eV, and their lifetimes, which would smooth peaks and dips, are left out.", "A reflectance is a flat surface's at normal incidence, and the colour is that of its mirror reflection in daylight. They and ε are means over polarisations. The film is free-standing and has that mean ε, and the sunlight is AM1.5G. The sphere is far smaller than the wavelength, and a value for a range is a mean over photon energy.", "The lowest plasmon is taken as the first energy at which ε₁ rises through zero with an ε₂ under 2, or under 5 if that zero is sharp. The strongest peak of energy loss can lie far higher. Over 8 eV ε₁ often grazes zero, so the plasmon can be many eV wide, and another zero could have counted. Its energy hasn't been tested against measurement."], "values": {"unscreened_plasma_energy_of_free_electrons_eV": 3.17, "least_unscreened_plasma_energy_over_polarisations_eV": 2.48, "polarisation_of_plasmon_and_onset": "in the direction in which the crystal conducts best", "lowest_plasmon_eV": 8.26, "interband_onset_eV": null, "reflectance_percent": {"450 nm": 52, "550 nm": 64, "633 nm": 70, "650 nm": 70}, "permittivity_at_633_nm": {"ε1": -9.6, "ε2": 8.7}, "interband_ε2": {"0.5 eV": 86, "0.75 eV": 53, "1 eV": 33, "1.25 eV": 22, "1.5 eV": 15, "2 eV": 8.1, "3 eV": 4.9, "5 eV": 2.1}, "plasmonic_quality_−ε1/ε2_at_633_nm": 1.1, "colour_CIELAB": {"L*": 84, "a*": 0, "b*": 10, "C*": 10}, "sunlight_absorbed_by_an_opaque_piece_percent": 32, "daylight_through_a_10_nm_film_percent": 47, "width_of_hyperbolic_range_eV": 0.0, "absorption_of_a_small_sphere_in_water_um2_per_um3": {"400 to 700 nm": 40, "700 to 1350 nm": 5.1}, "mean_interband_ε2_from_800_to_2500_nm": 38}, "structure": {"cell": {"a": 12.387, "b": 6.867, "c": 7.442, "beta": 107.77}, "sites": [["Sr", "8f", 0.1523, 0.0836, 0.1319], ["Mg", "8f", 0.0955, 0.4036, 0.4671], ["Pd", "4e", 0, 0.7102, 0.25]], "relaxed_in": "r²SCAN", "starting_structure": "a calculated one from the Alexandria database"}, "ground_state": {"method": "r²SCAN", "program": "dft", "energy_above_hull_meV_per_atom": 78, "magnetic_order": "none"}, "notes_on_the_results": {"notes": ["The free electrons' plasma energy is 3.17 eV (3.9 at 21° from c, 2.9 along b and 2.5 at 38° from a). The plasmon is given for light polarised in the direction in which the crystal conducts best. With the transitions between bands, the lowest plasmon lies at 8.26 eV, where that polarisation's ε₁ rises through zero and ε₂, with the free electrons' part, is 0.95.", "For light polarised in the direction in which the crystal conducts best, the ε₂ of the transitions between bands is already over 1 at 0.3 eV, the lowest energy that is looked at, so no onset is given. A clear window, in which it stays under 1 just above the plasmon, is looked for only where the plasmon lies under 5 eV.", "At 633 nm, depending on the polarisation, the reflectance runs from 67 to 72%, a contrast of 5 points.", "Between 0.5 and 5 eV, a small sphere of it in water absorbs with its most prominent peak at 4.45 eV, where its cross-section for each volume is 147 μm² per μm³ and ε is −2.6 + 2.1i for the polarisation that absorbs most. The sphere's plasmon needs ε₁ near −3.5 and a small ε₂."]}, "run_times": {"this_property": ["r²SCAN single point with independent-particle optics (10 atoms, 200 k-points, 100-point k-mesh for the optics, 172 bands, k·p interpolation between the k-points): 56 s on 16 vCPUs (AMD EPYC)."]}}